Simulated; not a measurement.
{"formula": "Gd2Mo3O12", "space_group": "P-42_1m", "property": "vacancy", "of": {"defect": "O vacancy", "site": ["O", "8f", 0.0021, 0.2255, 0.7038], "charge": 0}, "method": {"name": "r²SCAN supercell, relaxed in a fixed cell", "program": "dft", "known_error": "In 25 pure metals the vacancy's energy was 0.3 eV from the measured one on average and up to 1.1 eV off, and O's in twelve oxides 0.8 eV and up to 1.9; no alloy or metallic compound was checked, and of magnetic compounds only two oxides, whose O vacancies were 0.3 and 0.9 eV too high."}, "notes": ["It is in an antiferromagnetic supercell of 68 atoms that repeats every 10.5 Å.", "In the compound the chemical potential of O is at most its element's, and wherever it is lower, the vacancy costs less by as much.", "Only the neutral defect was calculated, though in a crystal with a gap a charged one may cost less.", "An element's sites are numbered in the order in which the structure lists them.", "The remaining notes are on the crystal's structure and ground state.", "A real form can lie above another if it is made at high pressure or temperature. DFT can also misrank two forms, as r²SCAN puts rutile above anatase, and hcp Co above bcc.", "In a wide-gap oxide of Ti, V, Nb, Ta, Mo or W, the gap in r²SCAN is typically 0 to 15% below the measured edge of absorption, by our tests.", "r²SCAN can choose the wrong magnetic order, or give one to a crystal that really has none."], "caution": "The crystal's structure or ground state is in some doubt; see the notes after the results.", "structure": {"cell": {"a": 7.436, "c": 10.67}, "sites": [["Gd", "4e", 0.1874, 0.6874, 0.2616], ["Mo", "2a", 0, 0, 0], ["Mo", "4e", 0.2075, 0.7075, 0.6445], ["O", "4e", 0.1952, 0.6952, 0.4807], ["O", "4e", 0.3725, 0.8725, 0.6899], ["O", "8f", 0.0021, 0.2255, 0.7038], ["O", "8f", 0.0404, 0.8113, 0.0958]], "relaxed_in": "r²SCAN", "starting_structure": "a calculated one from the Materials Project"}, "values": {"formation_energy_with_its_atom_put_in_its_element_eV": 5.09, "the_same_with_no_atom_moved_eV": 5.52, "element_as": "O₂ molecules", "change_of_net_moment_muB": 0.0}, "ground_state": {"method": "r²SCAN", "program": "dft", "energy_above_hull_meV_per_atom": 10, "magnetic_order": "antiferromagnetic", "kind_of_order_is_decided_in_this_method": false}, "notes_on_the_results": {"notes": ["Of the sites that DFT relaxed, the cheapest is O3.", "Relaxing moves the nearest atom, Mo, by 0.17 Å outwards. The distances that shorten by 0.4 Å or more, to under 3.6 Å, are 2 O–O from 4.08 to 3.53 Å.", "The crystal's gap in r²SCAN is 4.03 eV, and the vacancy leaves 2.0 electrons in it, about 2.6 eV above the valence band.", "The vacancy is set against the supercell relaxed without it, which lies 0.04 eV under the undistorted crystal. A learned potential (PET-OMat) gave DFT its first guesses, and found no other low minimum by pushing the atoms around this vacancy. From the undistorted crystal, DFT reached the same energy. Also relaxed: another O3, at the same energy (its largest move is O's 0.40 Å and its highest filled level lies about 2.6 eV above the valence band); O1 from its first guess, 0.06 eV higher (its largest move is O's 0.56 Å and its highest filled level lies about 2.7 eV above the valence band); O1 from the undistorted crystal, 0.11 eV higher (its largest move is O's 0.42 Å and its highest filled level lies about 2.7 eV above the valence band); O4, 0.12 eV higher; another O4, 0.12 eV higher; O1 from a pushed guess, 0.36 eV higher. A further site was relaxed only with that potential, which can't rule out O2.", "The remaining notes are on the crystal's structure and ground state.", "The crystal lies 10 meV per atom above another structure of this formula, a measured one (COD 4002087) in space group C2/c.", "The magnetic order is undecided, since the lowest states are too close to rank with confidence."]}, "run_times": {"this_property": ["The learned potential PET-OMat, relaxations of a supercell with a vacancy (67 atoms, 6 defect positions): 2.1 min on 16 vCPUs (Intel Xeon).", "r²SCAN relaxation in a fixed cell, 12 runs (4 k-points, spin-polarised): from 3.1 min (68 atoms, 4 steps) to 16 min (67 atoms, 20 steps) on 16 vCPUs, summing to 82 min.", "r²SCAN single point, 13 runs (spin-polarised): from 75 s (67 atoms, 4 k-points) to 28 min (67 atoms, 3×3×3 k-mesh) on 16 vCPUs (AMD EPYC), summing to 86 min.", "r²SCAN single point (34 atoms, 8 k-points, spin-polarised): 46 s on 4 vCPUs (AMD EPYC).", "Together these used 46 vCPU-hours.", "Its runs, timed or not, include those on the perfect crystal, but not any shared ones behind its element's energy."]}}